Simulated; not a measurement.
{"formula": "Y2CrVO8", "space_group": "F222", "property": "band gap", "method": {"name": "HSE06, without phonons or spin–orbit coupling", "program": "dft", "known_error": "In our tests on 44 magnetic insulators of 3d metals, HSE06 missed the measured gap, mostly an edge of absorption, by 0.7 eV on average, and was usually too wide."}, "notes": ["The least direct gap is taken within one spin.", "HSE06's band edges were sought on its k-mesh, at points where the ground state's bands lie at or near their edges, and where its own levels pointed to a narrower gap. So a place that symmetry doesn't fix is usually taken from those bands, and is only rough.", "HSE06 can hold up moments and open a false gap in a compound that is really a metal, as many with one d electron or a mixed valence are.", "Coordinates of k are in the reciprocal axes of the conventional cell.", "The remaining notes are on the crystal's structure and ground state.", "r²SCAN+U can choose the wrong magnetic order, or give one to a crystal that really has none.", "With a U, an order of the d orbitals can distort a crystal far more than it really does."], "caution": "The crystal's structure or ground state is in some doubt; see the notes after the results.", "values": {"band_gap_eV": 2.13, "gap_type": "indirect", "valence_top_at": "near k = (0.42, 1, 0)", "conduction_bottom_at": "Γ", "least_direct_gap_eV": 2.47, "least_direct_gap_at": "near k = (0, 0.52, 0)", "sizes_of_the_largest_moments_within_atomic_spheres_μB": {"Cr": 0.78}}, "structure": {"cell": {"a": 6.266, "b": 10.028, "c": 10.113}, "sites": [["Y", "4a", 0, 0, 0], ["Y", "4c", 0.25, 0.25, 0.25], ["Cr", "4b", 0, 0, 0.5], ["V", "4d", 0.25, 0.25, 0.75], ["O", "16k", 0.0752, 0.1568, 0.8407], ["O", "16k", 0.1731, 0.0953, 0.4125]], "relaxed_in": "r²SCAN+U (U = 1 eV on Cr and 1 eV on V)", "starting_structure": "a calculated one, made by putting other elements into a structure from the Materials Project or the Crystallography Open Database and relaxing it with the learned potential PET-OMat"}, "ground_state": {"method": "r²SCAN+U", "program": "dft", "energy_above_hull_meV_per_atom": 1, "band_gap_eV": 0.45, "magnetic_order": "ferromagnetic", "kind_of_order_is_decided_in_this_method": false}, "notes_on_the_results": {"notes": ["Both edges belong to the majority spin.", "The remaining notes are on the crystal's structure and ground state.", "The crystal's relaxation began in space group I-4m2 with 12 atoms in the primitive cell, and didn't keep that symmetry.", "The magnetic order is undecided, since the lowest states are too close to rank with confidence.", "The gap depends on the order: in r²SCAN+U and on the same k-points, another state, with opposed spins and no net moment, has a gap that is 0.15 eV wider."]}, "run_times": {"this_property": ["HSE06 single point with band energies (12 atoms, 45 k-points, bands at 7 k-points, spin-polarised): 54 s on 16 vCPUs (AMD EPYC)."]}}